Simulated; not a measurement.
{"material": "amorphous SiO₂/largely crystalline HfO₂ with an oxide layer of Rb, at 10.9×10¹⁴ cations/cm²", "family": "thinner and thicker dipole layers between amorphous silica and largely crystalline hafnia", "design": {"dopant": "Rb", "codopant": null, "share": 50, "cations": 12}, "added_cations_1e14_per_cm2": {"Rb": 10.88}, "method": "Learned potentials made this structure. NEP89 quenched the two films, and PET-MAD relaxed them, and then, with every mass set to 25 u, melted the middle of the stack at 5000 K, held it at 3200 K for 4.5 ps, cooled it to 1400 K in 9 ps and then to 100 K, and relaxed it. r²SCAN at 500 eV (PAW, Γ point, dipole correction) then relaxed it for up to 12 steps, towards 0.12 eV/Å. Atoms tagged 0 stayed where the potentials put them, and those tagged 2 moved as one body. The undoped stacks' and crystalline oxides' values were calculated beforehand in the DFT code, with the same PAW files. A threshold shift is the vacuum step of a blank, which is the same stack with a layer of HfO₂, less this stack's. The blank's layer has as many cations as this one. What HSE06 adds to the blank is taken from a blank with eight. No cell was tested for whether bonds still join the silica to the hafnia.", "check_against_measurements": "At this dose the method failed its check. With La, Al and Y, mean shifts from the blank were 0.37 V off, where predicting no shift gives 0.29, though the three came out in the measured order. From the stack with no layer, which wasn't the check's zero, they were 0.20 V off. The measured values were interpolated or scaled from other doses, and the other elements and quantities are unchecked at this one. No measured shift was compared for Rb.", "limits": "There is no silicon channel, gate metal or fixed charge, and the layer was put at the interface by hand. The potentials have no explicit long-range electrostatics. PET-MAD's energies favour large dipoles more than r²SCAN's do, so it probably exaggerates differences between layers. The slab's free faces can set its gap. The melt's height is fixed by an assumed volume for each oxide, which the added thickness mostly repeats.", "note": "This is one small glass. Its step scatters from glass to glass by 0.6 to 1.2 V, depending on the layer, so only the mean of many is a prediction. A state's shares are as the DFT code divides it among the atoms, and another division would give other shares.", "zero_of_the_shifts": "The blank only adds HfO₂ to HfO₂, which should shift nothing, yet its vacuum step lies 0.41 ± 0.05 V from that of the stack with no layer, for an unknown cause. So the zero of these shifts is unsure by about that much, and those from the blank were mostly more negative than the measured ones.", "threshold_shift_of_all_cells_V": {"mean": -2.973, "standard_error": 0.124, "cells": 98, "mean_from_the_stack_with_no_layer": -2.576}, "r2SCAN": {"vacuum_step_hafnia_less_silica_eV": 2.85, "slab_gap_eV": 1.509, "highest_filled_state_shares": {"O": 0.95, "Si": 0.0, "Hf": 0.04, "Rb": 0.01}, "lowest_empty_state_shares": {"O": 0.69, "Si": 0.28, "Hf": 0.0, "Rb": 0.03}, "threshold_shift_V": -4.458, "largest_force_left_eV_per_angstrom": 0.22, "dopants": {"Rb": {"effective_coordination_number": 4.57, "oxygen_bond_angstrom": 2.791, "share_of_its_oxygens_on_Si": 0.59, "share_of_its_oxygens_on_Hf": 0.41}}, "Si_O_Si_bridges": 44, "oxygens_on_one_Si": 7, "O_O_bonds": 0}, "structure_from_the_learned_potentials": {"cell_angstrom": [10.5, 10.5, 31.0], "elements": "O Si O O O O Si O O O Si O O O Si O O Si O Si O Si O O O Si O Si Si O Si Si O O O O Si O O O O O Si O O O O O Si Si Si Si O O O O O O O O Si O O Si Si Si O O Si O Si O Hf O O O Hf Hf Hf O O O Hf Hf O O O Hf Hf O O Hf O O O O Hf O O Hf Hf Hf O O O O O O Hf O Hf O O O O O Hf O Hf Hf O Hf O Hf O O O O O O Hf O Hf O O O O O Hf Hf O O O O Rb Rb Rb Rb O O O Rb Rb O O Rb Rb Rb Rb O Rb Rb", "tags": "101011110110010110111010100010111101110000100001001010100100000101101100222222211122122112121111122112221122211121212121212121212211221212111211111111111111111111", "positions_angstrom": [[9.064, 0.53, 14.393], [9.276, 6.598, 8.795], [1.314, 9.663, 10.11], [2.996, 5.014, 5.078], [6.712, 9.842, 12.739], [7.344, 7.513, 11.708], [0.624, 2.486, 12.523], [9.277, 9.303, 12.336], [1.563, 6.036, 6.809], [8.955, 6.167, 10.293], [10.129, 10.214, 13.433], [9.256, 2.443, 7.362], [2.486, 1.594, 8.802], [6.546, 0.611, 14.99], [8.118, 1.306, 7.251], [7.647, 9.923, 10.413], [3.549, 5.556, 11.917], [5.619, 5.34, 8.349], [3.151, 0.722, 11.219], [2.573, 0.012, 9.899], [9.712, 3.311, 12.317], [3.418, 9.474, 7.332], [4.513, 3.114, 11.492], [8.483, 7.932, 8.276], [4.853, 1.112, 13.14], [4.455, 5.193, 5.781], [5.246, 6.572, 5.418], [1.819, 4.564, 6.145], [5.642, 10.327, 13.874], [4.248, 5.209, 7.438], [4.511, 1.504, 11.624], [1.828, 3.085, 9.595], [1.458, 3.004, 13.735], [1.302, 2.639, 11.003], [0.328, 7.123, 8.741], [7.504, 4.688, 11.911], [7.778, 9.082, 11.831], [3.012, 4.129, 9.646], [0.644, 3.569, 8.649], [4.739, 2.2, 7.495], [10.146, 8.079, 6.367], [4.772, 8.794, 6.756], [8.334, 6.146, 11.822], [6.522, 4.073, 7.83], [7.016, 1.912, 6.217], [3.622, 9.763, 8.934], [6.17, 6.789, 7.876], [5.488, 0.892, 10.5], [5.922, 2.996, 6.739], [5.887, 7.631, 6.503], [7.046, 0.927, 10.205], [8.675, 8.676, 6.851], [0.645, 9.351, 14.221], [8.685, 10.321, 6.9], [0.252, 0.908, 12.493], [0.257, 4.085, 6.042], [2.465, 3.141, 6.666], [9.345, 6.296, 12.989], [2.119, 8.528, 7.185], [7.323, 1.287, 8.666], [10.026, 3.853, 7.496], [3.101, 0.407, 6.599], [5.366, 3.873, 5.479], [8.106, 3.21, 12.252], [0.922, 7.451, 7.248], [7.885, 1.544, 14.861], [7.568, 2.688, 13.696], [9.201, 5.213, 7.896], [4.085, 4.579, 10.829], [7.734, 2.075, 11.126], [3.167, 1.871, 7.347], [7.318, 8.254, 6.013], [9.589, 2.454, 24.393], [8.234, 9.458, 25.853], [2.984, 5.954, 25.863], [8.234, 5.953, 25.854], [9.602, 5.953, 24.386], [6.933, 4.201, 25.492], [9.602, 9.455, 24.384], [8.866, 5.966, 22.204], [9.53, 2.52, 22.254], [9.774, 0.585, 20.388], [1.687, 7.703, 25.493], [6.939, 7.704, 25.484], [3.649, 5.964, 22.145], [8.176, 0.718, 23.903], [5.784, 2.456, 25.921], [2.838, 4.097, 21.631], [0.085, 9.005, 20.628], [2.926, 4.196, 23.912], [6.133, 7.472, 21.031], [1.679, 0.706, 25.5], [3.576, 8.38, 19.824], [4.199, 9.458, 22.287], [7.036, 2.17, 21.746], [8.238, 2.211, 16.242], [5.487, 9.239, 20.232], [0.532, 2.454, 25.922], [5.455, 4.202, 24.108], [8.426, 3.339, 18.11], [5.546, 2.708, 20.466], [4.35, 5.954, 24.39], [0.206, 4.201, 24.11], [5.794, 5.959, 25.913], [2.925, 10.358, 17.15], [8.948, 7.96, 20.055], [2.938, 7.706, 23.908], [5.454, 0.708, 24.108], [4.338, 2.455, 24.399], [1.709, 2.343, 22.001], [3.006, 0.851, 21.714], [9.044, 3.802, 20.03], [5.795, 9.452, 25.914], [8.295, 5.071, 17.303], [5.465, 7.706, 24.096], [10.296, 2.579, 18.258], [6.932, 0.707, 25.492], [6.403, 4.482, 20.935], [4.349, 9.456, 24.392], [2.537, 10.029, 18.95], [2.975, 2.457, 25.881], [2.908, 7.83, 21.729], [8.177, 4.195, 23.904], [8.117, 4.102, 21.756], [0.542, 5.958, 25.917], [4.275, 2.489, 22.258], [2.983, 9.457, 25.864], [3.935, 3.783, 20.005], [0.206, 0.708, 24.109], [2.925, 0.718, 23.914], [7.924, 7.76, 21.719], [6.693, 2.552, 18.807], [1.681, 4.201, 25.499], [8.226, 2.456, 25.872], [1.798, 9.753, 21.481], [0.216, 7.705, 24.1], [6.089, 9.124, 18.422], [8.189, 7.706, 23.899], [0.343, 2.516, 20.301], [8.406, 0.736, 21.836], [9.382, 9.345, 22.339], [0.542, 9.451, 25.916], [7.116, 9.855, 21.245], [1.108, 7.348, 21.148], [8.6, 10.239, 18.088], [1.027, 7.401, 11.816], [9.976, 0.765, 9.763], [2.598, 8.335, 15.599], [0.788, 9.151, 18.744], [4.473, 0.642, 20.152], [1.947, 1.258, 19.744], [4.598, 8.025, 11.481], [7.127, 7.515, 16.405], [4.789, 9.118, 14.341], [5.302, 5.248, 9.922], [5.284, 5.927, 19.031], [5.186, 1.078, 17.25], [0.078, 6.024, 18.924], [0.933, 1.328, 16.149], [1.267, 4.296, 20.476], [9.829, 4.642, 15.029], [3.97, 3.861, 14.153]]}, "structure_after_r2SCAN": {"cell_angstrom": [10.5, 10.5, 31.0], "elements": "O Si O O O O Si O O O Si O O O Si O O Si O Si O Si O O O Si O Si Si O Si Si O O O O Si O O O O O Si O O O O O Si Si Si Si O O O O O O O O Si O O Si Si Si O O Si O Si O Hf O O O Hf Hf Hf O O O Hf Hf O O O Hf Hf O O Hf O O O O Hf O O Hf Hf Hf O O O O O O Hf O Hf O O O O O Hf O Hf Hf O Hf O Hf O O O O O O Hf O Hf O O O O O Hf Hf O O O O Rb Rb Rb Rb O O O Rb Rb O O Rb Rb Rb Rb O Rb Rb", "tags": "101011110110010110111010100010111101110000100001001010100100000101101100222222211122122112121111122112221122211121212121212121212211221212111211111111111111111111", "positions_angstrom": [[9.008, 0.82, 14.551], [9.276, 6.598, 8.795], [1.231, 9.76, 9.978], [2.996, 5.014, 5.078], [6.654, 9.868, 12.94], [7.471, 7.671, 11.793], [0.568, 2.697, 12.595], [9.27, 9.574, 12.528], [1.563, 6.036, 6.809], [8.83, 6.172, 10.239], [10.1, 10.468, 13.682], [9.256, 2.443, 7.362], [2.486, 1.594, 8.802], [6.443, 0.853, 15.072], [8.118, 1.306, 7.251], [7.617, 10.095, 10.591], [3.542, 5.608, 11.902], [5.619, 5.34, 8.349], [3.111, 0.686, 11.22], [2.55, 0.031, 9.866], [9.621, 3.336, 12.148], [3.418, 9.474, 7.332], [4.398, 3.144, 11.442], [8.483, 7.932, 8.276], [4.873, 1.244, 13.093], [4.455, 5.193, 5.781], [5.246, 6.572, 5.418], [1.819, 4.564, 6.145], [5.564, 10.509, 13.994], [4.248, 5.209, 7.438], [4.449, 1.542, 11.591], [1.818, 3.129, 9.635], [1.306, 3.404, 13.764], [1.331, 2.731, 11.066], [0.328, 7.123, 8.741], [7.483, 4.878, 12.006], [7.791, 9.256, 12.016], [2.98, 4.195, 9.601], [0.644, 3.569, 8.649], [4.739, 2.2, 7.495], [10.146, 8.079, 6.367], [4.772, 8.794, 6.756], [8.398, 6.268, 11.823], [6.522, 4.073, 7.83], [7.016, 1.912, 6.217], [3.622, 9.763, 8.934], [6.17, 6.789, 7.876], [5.399, 0.966, 10.414], [5.922, 2.996, 6.739], [5.887, 7.631, 6.503], [6.972, 1.045, 10.232], [8.675, 8.676, 6.851], [0.589, 9.568, 14.464], [8.685, 10.321, 6.9], [0.323, 1.096, 12.715], [0.257, 4.085, 6.042], [2.465, 3.141, 6.666], [9.542, 6.366, 12.853], [2.119, 8.528, 7.185], [7.323, 1.287, 8.666], [10.026, 3.853, 7.496], [3.101, 0.407, 6.599], [5.366, 3.873, 5.479], [8.015, 3.357, 12.272], [0.922, 7.451, 7.248], [7.783, 1.81, 15.0], [7.516, 2.86, 13.72], [9.201, 5.213, 7.896], [4.044, 4.622, 10.813], [7.518, 2.292, 11.105], [3.167, 1.871, 7.347], [7.318, 8.254, 6.013], [9.325, 3.279, 24.799], [7.97, 10.282, 26.26], [2.719, 6.778, 26.27], [7.97, 6.778, 26.261], [9.338, 6.777, 24.792], [6.668, 5.026, 25.899], [9.338, 10.28, 24.791], [8.562, 6.777, 22.559], [9.25, 3.358, 22.62], [9.467, 1.409, 20.794], [1.423, 8.528, 25.9], [6.675, 8.529, 25.891], [3.349, 6.787, 22.465], [7.911, 1.542, 24.309], [5.52, 3.281, 26.328], [2.581, 4.871, 22.068], [-0.129, 9.908, 21.019], [2.662, 5.021, 24.318], [5.963, 8.256, 21.311], [1.415, 1.53, 25.907], [3.257, 9.231, 20.269], [3.954, 10.279, 22.669], [6.744, 3.018, 22.169], [8.058, 2.573, 16.34], [5.197, 10.055, 20.702], [0.268, 3.279, 26.329], [5.19, 5.026, 24.515], [8.247, 3.977, 18.586], [5.292, 3.445, 20.813], [4.085, 6.779, 24.797], [-0.058, 5.026, 24.516], [5.53, 6.784, 26.319], [2.745, 11.28, 17.481], [8.739, 8.816, 20.45], [2.674, 8.531, 24.315], [5.189, 1.533, 24.515], [4.073, 3.28, 24.806], [1.417, 3.154, 22.453], [2.72, 1.643, 22.163], [8.826, 4.624, 20.397], [5.531, 10.277, 26.321], [8.248, 5.538, 17.514], [5.2, 8.53, 24.503], [10.053, 3.182, 18.667], [6.668, 1.532, 25.898], [6.194, 5.253, 21.078], [4.085, 10.28, 24.799], [2.406, 10.932, 19.302], [2.711, 3.282, 26.288], [2.562, 8.674, 22.188], [7.912, 5.02, 24.31], [7.812, 4.916, 22.128], [0.278, 6.782, 26.323], [4.01, 3.283, 22.65], [2.719, 10.282, 26.271], [3.642, 4.473, 20.412], [-0.058, 1.533, 24.516], [2.66, 1.542, 24.32], [7.706, 8.588, 22.135], [6.491, 3.126, 19.17], [1.417, 5.026, 25.906], [7.962, 3.281, 26.278], [1.452, 10.554, 22.143], [-0.048, 8.529, 24.506], [5.715, 9.984, 18.861], [7.925, 8.531, 24.306], [0.092, 3.302, 20.793], [8.113, 1.555, 22.258], [9.111, 10.174, 22.728], [0.278, 10.276, 26.322], [6.823, 10.698, 21.66], [0.815, 8.187, 21.491], [8.318, 11.032, 18.513], [1.165, 7.767, 12.276], [9.92, 0.932, 10.077], [2.567, 9.011, 16.193], [0.634, 10.046, 19.14], [4.154, 1.44, 20.525], [1.656, 2.0, 20.25], [4.671, 8.0, 11.942], [7.258, 7.796, 18.467], [4.532, 9.42, 14.398], [5.293, 5.238, 9.909], [4.42, 6.78, 19.662], [5.187, 1.67, 17.42], [-0.067, 6.822, 19.358], [0.589, 1.938, 16.542], [1.042, 5.075, 20.854], [9.498, 5.024, 15.242], [3.886, 3.947, 14.245]]}, "run_times": ["melt and quench of 2 cells with the learned potential PET-MAD, 64 runs (162 atoms): 3,650 to 7,437 s each on 4 vCPUs (AMD EPYC).", "r²SCAN relaxation, 106 runs (162 atoms): 187 to 972 s each on 16 vCPUs (AMD EPYC, Intel Xeon).", "HSE06 single point, 4 runs (162 atoms): 448 to 1,031 s each on 16 vCPUs (AMD EPYC, Intel Xeon).", "r²SCAN relaxation (162 atoms): 435 s on 16 vCPUs (AMD EPYC)."]}